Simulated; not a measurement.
{"formula": "SrMn3Ge2", "space_group": "P6_3/mmc", "property": "optical response and colour of a metal", "method": {"name": "r²SCAN", "program": "dft", "known_error": "In our tests on 21 metals, its reflectance near 633 nm missed the measured one by 4 percentage points in the median, but by 19 to 28 in copper, TiN and AuAl₂, and in an earlier test by 38 in VN."}, "notes": ["The spectrum is that of independent particles, without local fields or spin–orbit coupling. The free electrons' damping isn't calculated, but taken as 0.1 eV. The transitions between bands are smeared by 0.1 eV, and their lifetimes, which would smooth peaks and dips, are left out.", "A reflectance is a flat surface's at normal incidence, and the colour is that of its mirror reflection in daylight. They and ε are means over polarisations. The film is free-standing and has that mean ε, and the sunlight is AM1.5G. The sphere is far smaller than the wavelength, and a value for a range is a mean over photon energy. The dip is the lowest clear local minimum from 390 to 750 nm, and its place is only rough.", "These are the figures of the magnetic order that is given, and can change much with that order. The plasma energy and colour can be far off if the moments are false.", "The lowest plasmon is taken as the first energy at which ε₁ rises through zero with an ε₂ under 2, or under 5 if that zero is sharp. The strongest peak of energy loss can lie far higher. Over 8 eV ε₁ often grazes zero, so the plasmon can be many eV wide, and another zero could have counted. Its energy hasn't been tested against measurement.", "The remaining notes are on the crystal's structure and ground state.", "r²SCAN can give a metal moments that are too large, or that the real one lacks, and can choose the wrong order.", "r²SCAN's large moments on Mn made several metals' volumes over 5% too large in our tests."], "values": {"unscreened_plasma_energy_of_free_electrons_eV": 3.13, "least_unscreened_plasma_energy_over_polarisations_eV": 3.05, "polarisation_of_plasmon_and_onset": "none, as they are those of the mean ε", "lowest_plasmon_eV": 14.01, "interband_onset_eV": null, "reflectance_percent": {"450 nm": 36, "550 nm": 41, "633 nm": 38, "650 nm": 38}, "permittivity_at_633_nm": {"ε1": 5.3, "ε2": 12}, "dip_in_reflectance": {"wavelength_nm": 410, "reflectance_percent": 34}, "interband_ε2": {"0.5 eV": 27, "0.75 eV": 16, "1 eV": 15, "1.25 eV": 16, "1.5 eV": 14, "2 eV": 11, "3 eV": 8.8, "5 eV": 7.8}, "colour_CIELAB": {"L*": 70, "a*": -5, "b*": 4, "C*": 7}, "sunlight_absorbed_by_an_opaque_piece_percent": 56, "daylight_through_a_10_nm_film_percent": 34, "width_of_hyperbolic_range_eV": 0.0, "absorption_of_a_small_sphere_in_water_um2_per_um3": {"400 to 700 nm": 16, "700 to 1350 nm": 8.0}, "mean_interband_ε2_from_800_to_2500_nm": 17}, "structure": {"cell": {"a": 4.308, "c": 14.939}, "sites": [["Sr", "2b", 0, 0, 0.25], ["Mn", "2a", 0, 0, 0], ["Mn", "4f", "1/3", "2/3", 0.0695], ["Ge", "4f", "1/3", "2/3", 0.6085]], "relaxed_in": "r²SCAN", "starting_structure": "a calculated one from the Alexandria database"}, "ground_state": {"method": "r²SCAN", "program": "dft", "energy_above_hull_meV_per_atom": 58, "magnetic_order": "ferrimagnetic"}, "notes_on_the_results": {"notes": ["The free electrons' plasma energy is 3.13 eV (3.1 across c and 3.3 along c). The mean ε₁ first rises through zero at 0.86 eV, but with an ε₂ of 14 that is too damped to count as a plasmon. The lowest zero that is sharp, or has little loss, is the plasmon at 14.01 eV.", "Up to 8 eV, the mean ε₂ of the transitions between bands has local peaks of 18 at 1.2 eV and 11 at 3.6 eV. It is already over 1 at 0.3 eV, the lowest energy that is looked at, so no onset is given. A clear window, in which it stays under 1 just above the plasmon, is looked for only where the plasmon lies under 5 eV.", "At 633 nm, by axis, ε is 6.1 + 14i across c and 3.6 + 6.2i along c. Depending on the polarisation, it reflects 43% across c and 27% along c, a contrast of 16 points.", "The absorption of a small sphere of it in water has no strong, clear peak between 0.5 and 5 eV, but rises to 60 μm² per μm³ by 5 eV. The sphere's plasmon needs ε₁ near −3.5 and a small ε₂.", "From 4.51 eV to 5.23 eV, ε₁ is negative for one polarisation and positive for another, and that is the widest of several such stretches. But to count as hyperbolic it has to be larger in size than ε₂ in both, and no such range is 0.05 eV wide. Within that stretch it comes nearest at 4.66 eV, where ε is −1.2 + 9.2i across c and 1.3 + 10i along c."]}, "run_times": {"this_property": ["r²SCAN single point with independent-particle optics (12 atoms, 576 k-points, 197 bands, k·p interpolation between the k-points, spin-polarised): 1.7 min on 16 vCPUs (Intel Xeon)."]}}